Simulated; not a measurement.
{"material": "Mo₀.₂₅W₀.₇₅Se₂ on HfSe₂", "family": "stacked monolayers of transition-metal dichalcogenides", "design": {"first": "HfSe2", "second": "Mo0.25W0.75Se2"}, "what": "The band offsets of one monolayer on another. The barrier for an electron is the second sheet's conduction edge less the first's, and for a hole the first's valence edge less the second's. Where a sheet's two faces are of different elements, the one named last faces the other sheet. A polar sheet's free structure may be given either way up. No sheet's stability was tested. Structures are Cartesian, in Å.", "method": "Each free sheet is relaxed in r²SCAN+rVV10 within its structure type, after a rough relaxation in PBEsol. Its band edges against the vacuum are HSE06's, with r²SCAN's shift by spin–orbit coupling. A slightly strained common cell, relaxed in r²SCAN+rVV10, adds the dipole that joining makes. It stands for a twisted or incommensurate stack, on which the spacing and binding depend. The sheets' mixing of states and screening of each other are left out, as are excitons, and an alloy is one ordered cell. All is in VASP, without spin polarisation.", "check_against_measurements": {"summary": "Five measured barriers for electrons, all between dichalcogenides of Mo, W or Pt, were missed by 0.07 eV on average, and the difference between two that share a sheet by 0.13 eV, against 0.29 for predicting no change. Three are differences of excitons' energies that neglect their binding, so are probably too small (Baranowski 2017, Catanzaro 2023, Zhao 2024), one is converted from a valence offset (Li 2021, with Goryca 2019's gaps), and the only one from tunnelling spectra was missed by 0.26 eV (Zhang 2025). No polar sheet, no sheet of Zr, Hf or Pd, and no gap or binding energy was checked.", "properties": {"barrier for electrons": {"bar": "missed, with only five measured junctions and four independent changes, where it asks for six of each (their error in a change was 0.13 eV, against 0.29 for predicting none)", "least_change_taken_as_resolved": "0.3 eV"}}, "failed": {"barrier for holes": "an error in a change of 1.12 eV, against a bar of 0.35 and 1.07 for predicting no change, mostly through three doubtful measurements among nine"}}, "first": {"name": "HfSe2", "formula": "HfSe2", "structure_type": "octahedra, like CdI₂", "edges_against_the_facing_vacuum_eV": {"r2SCAN": {"valence": -5.887, "conduction": -4.928}, "HSE06": {"valence": -6.115, "conduction": -4.794}, "HSE06_with_spin_orbit_shift": {"valence": -5.924, "conduction": -4.792}}, "edges_in_this_cell's_zone": ["Γ", "M"], "gap_eV": 1.132, "least_direct_gap_eV": 2.052, "vacuum_rise_from_far_to_facing_side_eV": -0.0, "before_relaxing": {"symbols": ["Se", "Hf", "Se"], "cell": [[3.861, 0.0, 0.0], [-1.9305, 3.343724, 0.0], [0.0, 0.0, 17.046895]], "positions": [[-0.0, 2.229149, 7.0], [0.0, 0.0, 8.523448], [1.9305, 1.114575, 10.046895]]}, "relaxed": {"symbols": ["Se", "Hf", "Se"], "cell": [[3.752469, 0.0, 0.0], [-1.876235, 3.249734, 0.0], [0.0, 0.0, 17.114778]], "positions": [[-0.0, 2.166489, 7.0], [-0.0, 0.0, 8.557389], [1.876235, 1.083245, 10.114778]]}}, "second": {"name": "Mo0.25W0.75Se2", "formula": "MoW3Se8", "structure_type": "trigonal prisms, with the metals ordered in a 2×2 cell", "edges_against_the_facing_vacuum_eV": {"r2SCAN": {"valence": -5.37, "conduction": -3.743}, "HSE06": {"valence": -5.562, "conduction": -3.591}, "HSE06_with_spin_orbit_shift": {"valence": -5.36, "conduction": -3.618}}, "edges_in_this_cell's_zone": ["K", "K"], "gap_eV": 1.741, "least_direct_gap_eV": 1.741, "vacuum_rise_from_far_to_facing_side_eV": -0.0, "before_relaxing": {"symbols": ["Se", "Mo", "Se", "Se", "W", "Se", "Se", "W", "Se", "Se", "W", "Se"], "cell": [[6.7072, 0.0, 0.0], [-3.3536, 5.808606, 0.0], [0.0, 0.0, 17.349461]], "positions": [[-0.0, 1.936202, 7.0], [0.0, 0.0, 8.674731], [-0.0, 1.936202, 10.349461], [-1.6768, 4.840505, 7.0], [-1.6768, 2.904303, 8.674731], [-1.6768, 4.840505, 10.349461], [3.3536, 1.936202, 7.0], [3.3536, 0.0, 8.674731], [3.3536, 1.936202, 10.349461], [1.6768, 4.840505, 7.0], [1.6768, 2.904303, 8.674731], [1.6768, 4.840505, 10.349461]]}, "relaxed": {"symbols": ["Se", "Mo", "Se", "Se", "W", "Se", "Se", "W", "Se", "Se", "W", "Se"], "cell": [[6.612208, 0.0, 0.0], [-3.306104, 5.72634, 0.0], [0.0, 0.0, 17.330514]], "positions": [[-0.0, 1.909514, 7.0], [-0.0, 0.0, 8.665257], [-0.0, 1.909514, 10.330514], [-1.652416, 4.771583, 7.0], [-1.647469, 2.866394, 8.665257], [-1.652416, 4.771583, 10.330514], [3.306104, 1.90878, 7.003111], [-0.0, 5.719893, 8.665257], [3.306104, 1.90878, 10.327403], [1.652416, 4.771583, 7.0], [1.647469, 2.866394, 8.665257], [1.652416, 4.771583, 10.330514]]}}, "alignment": "type II, with electrons in HfSe₂ and holes in Mo₀.₂₅W₀.₇₅Se₂, 0.65 eV apart", "barriers_from_first_into_second_eV": {"electron": 1.093, "hole": -0.484}, "stack": {"principal_strains": [[-0.0112, -0.0112], [0.0116, 0.0116]], "spacing_A": 3.491, "rigid_binding_meV_per_A2": 15.7, "rise_of_second_sheet_by_the_dipole_eV": -0.081, "before_relaxing": {"symbols": ["Se", "Hf", "Se", "Se", "Hf", "Se", "Se", "Hf", "Se", "Se", "Hf", "Se", "Se", "Hf", "Se", "Se", "Hf", "Se", "Se", "Hf", "Se", "Se", "Hf", "Se", "Se", "Hf", "Se", "Se", "Hf", "Se", "Se", "Hf", "Se", "Se", "Hf", "Se", "Se", "Hf", "Se", "Se", "Mo", "Se", "Se", "W", "Se", "Se", "W", "Se", "Se", "W", "Se", "Se", "Mo", "Se", "Se", "W", "Se", "Se", "W", "Se", "Se", "W", "Se", "Se", "Mo", "Se", "Se", "W", "Se", "Se", "W", "Se", "Se", "W", "Se", "Se", "Mo", "Se", "Se", "W", "Se", "Se", "W", "Se", "Se", "W", "Se"], "cell": [[13.37794, 0.0, 0.0], [-6.688971, 11.585635, 0.0], [0.0, 0.0, 23.721292]], "positions": [[-1.54361, 9.209094, 7.0], [-3.087218, 10.694432, 8.557389], [-3.601754, 8.614958, 10.114778], [2.058144, 8.317892, 7.0], [0.514535, 9.803229, 8.557389], [-1e-06, 7.723756, 10.114778], [5.659897, 7.426689, 7.0], [4.116288, 8.912027, 8.557389], [3.601752, 6.832553, 10.114778], [9.26165, 6.535486, 7.0], [7.718042, 8.020824, 8.557389], [7.203505, 5.94135, 10.114778], [-0.514537, 5.644284, 7.0], [-2.058145, 7.129621, 8.557389], [-2.572681, 5.050148, 10.114778], [3.087216, 4.753081, 7.0], [1.543608, 6.238419, 8.557389], [1.029072, 4.158945, 10.114778], [6.688969, 3.861878, 7.0], [5.145361, 5.347216, 8.557389], [4.630825, 3.267742, 10.114778], [10.290722, 2.970676, 7.0], [8.747114, 4.456013, 8.557389], [8.232578, 2.37654, 10.114778], [0.514536, 2.079473, 7.0], [-1.029073, 3.564811, 8.557389], [11.834331, 1.485337, 10.114778], [4.116289, 1.18827, 7.0], [2.572681, 2.673608, 8.557389], [2.058144, 0.594134, 10.114778], [7.718042, 0.297068, 7.0], [6.174434, 1.782405, 8.557389], [-1.029073, 11.288566, 10.114778], [4.630824, 10.9915, 7.0], [9.776187, 0.891203, 8.557389], [2.57268, 10.397364, 10.114778], [-5.145363, 10.100297, 7.0], [0.0, 0.0, 8.557389], [6.174433, 9.506161, 10.114778], [-1.3616, 4.996977, 16.721292], [-3.034485, 5.962817, 15.056035], [-1.3616, 4.996977, 13.390778], [1.981599, 4.996976, 16.721292], [0.31, 5.956295, 15.056035], [1.981599, 4.996976, 13.390778], [10.343455, 2.100939, 16.718181], [1.976594, 3.06967, 15.056035], [10.343455, 2.100939, 13.393889], [0.31, 2.101682, 16.721292], [-1.356594, 3.069669, 15.056035], [0.31, 2.101682, 13.390778], [5.32737, 4.996977, 16.721292], [3.654485, 5.962817, 15.056035], [5.32737, 4.996977, 13.390778], [8.670569, 4.996976, 16.721292], [6.99897, 5.956295, 15.056035], [8.670569, 4.996976, 13.390778], [3.654485, 2.100939, 16.718181], [8.665564, 3.06967, 15.056035], [3.654485, 2.100939, 13.393889], [6.99897, 2.101682, 16.721292], [5.332376, 3.069669, 15.056035], [6.99897, 2.101682, 13.390778], [-4.706085, 10.789794, 16.721292], [0.31, 0.17, 15.056035], [-4.706085, 10.789794, 13.390778], [-1.362886, 10.789794, 16.721292], [-3.034485, 11.749113, 15.056035], [-1.362886, 10.789794, 13.390778], [6.998969, 7.893756, 16.718181], [-1.367891, 8.862487, 15.056035], [6.998969, 7.893756, 13.393889], [-3.034485, 7.894499, 16.721292], [-4.70108, 8.862486, 15.056035], [-3.034485, 7.894499, 13.390778], [1.982885, 10.789794, 16.721292], [6.99897, 0.17, 15.056035], [1.982885, 10.789794, 13.390778], [5.326083, 10.789794, 16.721292], [3.654485, 11.749113, 15.056035], [5.326083, 10.789794, 13.390778], [0.309999, 7.893756, 16.718181], [5.321079, 8.862487, 15.056035], [0.309999, 7.893756, 13.393889], [3.654485, 7.894499, 16.721292], [1.98789, 8.862486, 15.056035], [3.654485, 7.894499, 13.390778]]}, "relaxed": {"symbols": ["Se", "Hf", "Se", "Se", "Hf", "Se", "Se", "Hf", "Se", "Se", "Hf", "Se", "Se", "Hf", "Se", "Se", "Hf", "Se", "Se", "Hf", "Se", "Se", "Hf", "Se", "Se", "Hf", "Se", "Se", "Hf", "Se", "Se", "Hf", "Se", "Se", "Hf", "Se", "Se", "Hf", "Se", "Se", "Mo", "Se", "Se", "W", "Se", "Se", "W", "Se", "Se", "W", "Se", "Se", "Mo", "Se", "Se", "W", "Se", "Se", "W", "Se", "Se", "W", "Se", "Se", "Mo", "Se", "Se", "W", "Se", "Se", "W", "Se", "Se", "W", "Se", "Se", "Mo", "Se", "Se", "W", "Se", "Se", "W", "Se", "Se", "W", "Se"], "cell": [[13.37794, 0.0, 0.0], [-6.688971, 11.585635, 0.0], [0.0, 0.0, 23.946084]], "positions": [[-1.543853, 9.209247, 7.000621], [-3.088145, 10.694783, 8.575357], [-3.605011, 8.619183, 10.148397], [2.058208, 8.317246, 7.00057], [0.514523, 9.803498, 8.574098], [-0.002726, 7.722545, 10.140759], [5.660263, 7.426644, 7.0], [4.117632, 8.912359, 8.575347], [3.600926, 6.827991, 10.148503], [9.260897, 6.535797, 7.000897], [7.718135, 8.02057, 8.576093], [7.202982, 5.941429, 10.154171], [-0.515079, 5.64365, 7.000574], [-2.058401, 7.128584, 8.574763], [-2.575961, 5.050877, 10.150221], [3.086731, 4.752133, 7.000954], [1.54419, 6.23813, 8.575186], [1.026317, 4.156453, 10.152715], [6.689136, 3.862019, 7.000187], [5.145871, 5.347239, 8.575523], [4.632553, 3.268868, 10.152962], [10.291165, 2.970192, 7.000141], [8.746571, 4.455676, 8.575629], [8.235977, 2.377266, 10.151288], [0.514326, 2.079175, 7.000836], [-1.029087, 3.564026, 8.576757], [11.83564, 1.484535, 10.153928], [4.115866, 1.189308, 7.000165], [2.57225, 2.673944, 8.576989], [2.058363, 0.597068, 10.152697], [7.719311, 0.297597, 7.00093], [6.173913, 1.783548, 8.575061], [-1.026365, 11.291719, 10.142959], [4.63214, 10.991679, 7.000828], [9.776462, 0.891583, 8.576269], [2.576665, 10.394576, 10.145733], [-5.14584, 10.101343, 7.000771], [0.000164, 0.000166, 8.577444], [6.174684, 9.505355, 10.15297], [-1.360967, 4.995948, 16.944385], [-3.033621, 5.960593, 15.292471], [-1.355996, 4.996525, 13.639264], [1.981307, 4.996055, 16.944067], [0.311533, 5.954453, 15.294451], [1.98478, 4.999395, 13.64031], [10.344112, 2.101554, 16.939749], [1.976083, 3.069831, 15.290563], [10.341185, 2.102007, 13.641323], [0.309895, 2.102307, 16.942424], [-1.355625, 3.070212, 15.290191], [0.310443, 2.103406, 13.634812], [5.327952, 4.996921, 16.943618], [3.656072, 5.964045, 15.29199], [5.328945, 4.99753, 13.634525], [8.669352, 4.996188, 16.943407], [6.999032, 5.955054, 15.290683], [8.670322, 4.994521, 13.636525], [3.654662, 2.101373, 16.939983], [8.663992, 3.069641, 15.291527], [3.653575, 2.098703, 13.642081], [6.998378, 2.103265, 16.943978], [5.331381, 3.071401, 15.291257], [6.993922, 2.102381, 13.639819], [-4.706457, 10.789351, 16.943849], [0.310017, 0.170001, 15.289424], [-4.704915, 10.784687, 13.637262], [-1.364604, 10.789578, 16.946082], [3.652336, 0.161998, 15.293109], [-1.365933, 10.785221, 13.648289], [6.999573, 7.893724, 16.939843], [-1.368625, 8.861029, 15.297399], [6.999944, 7.892514, 13.640866], [-3.035235, 7.894498, 16.944984], [-4.700595, 8.862016, 15.292078], [-3.031696, 7.891321, 13.644118], [1.983443, 10.790551, 16.946084], [6.997128, 0.170779, 15.295312], [1.979271, 10.792062, 13.646263], [5.325393, 10.789777, 16.94334], [10.342806, 0.163958, 15.292246], [5.323086, 10.79048, 13.637384], [0.310883, 7.893556, 16.943374], [5.321751, 8.863573, 15.291983], [0.312673, 7.894929, 13.655127], [3.655314, 7.895467, 16.944611], [1.989672, 8.865255, 15.296673], [3.654514, 7.900889, 13.642209]]}}, "run_times": ["r²SCAN+rVV10 relaxation of a free sheet in VASP, on 9×9 k-points (3 atoms): 416 s on 16 vCPUs (AMD EPYC).", "r²SCAN and HSE06 bands of a free sheet in VASP, on 12×12 k-points (3 atoms): 106 s on 16 vCPUs (Intel Xeon).", "r²SCAN bands of a free sheet with spin–orbit coupling in VASP, on 24×24 k-points (3 atoms): 241 s on 16 vCPUs (AMD EPYC).", "r²SCAN+rVV10 relaxation of a free sheet in VASP, on 5×5 k-points (12 atoms): 1,247 s on 16 vCPUs (Intel Xeon).", "r²SCAN and HSE06 bands of a free sheet in VASP, on 6×6 k-points (12 atoms): 261 s on 60 vCPUs (Intel Xeon).", "r²SCAN bands of a free sheet with spin–orbit coupling in VASP, on 6×6 k-points (12 atoms): 199 s on 60 vCPUs (Intel Xeon).", "r²SCAN+rVV10 search for the stack's spacing in VASP, on 2×2 k-points (87 atoms): 1,421 s on 60 vCPUs (Intel Xeon).", "r²SCAN+rVV10 relaxation of the stack in VASP, on 2×2 k-points (87 atoms): 931 s on 60 vCPUs (Intel Xeon).", "r²SCAN+rVV10 energy and dipole of the stack in VASP, on 2×2 k-points (87 atoms): 948 s on 60 vCPUs (AMD EPYC).", "r²SCAN+rVV10 energy and dipole of the stack's lower sheet in VASP, on 2×2 k-points (39 atoms): 830 s on 60 vCPUs (AMD EPYC).", "r²SCAN+rVV10 energy and dipole of the stack's upper sheet in VASP, on 2×2 k-points (48 atoms): 408 s on 60 vCPUs (Intel Xeon)."]}